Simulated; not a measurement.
{"formula": "La2NTe", "space_group": "Cccm", "property": "relaxed structure and formation energy", "method": {"name": "r²SCAN+rVV10", "program": "dft", "known_error": "On compounds with a large volume per atom in our tests, it missed measured formation enthalpies by 0.06 eV per atom and volumes by 1.7% on average. Its competing phases and elements may have used any of our builds. Put on one zero, their energies agreed within 0.13 meV per atom in nine of ten, but about one magnetic run in fifty ended in another state."}, "notes": ["A learned potential took the relaxation's first steps, and DFT finished it. No distortion of lower symmetry was looked for, except any that an order of spins or orbitals brings, so the crystal may be unstable against one.", "The values with spin–orbit coupling rest on a further run, with no atom moved and the spins started along c. All the others leave it out.", "The hull is built from a list of measured and predicted phases of these elements, in the same method. Most of those were relaxed by a learned potential and then loosely by DFT, which in a few left the potential's cell as it was.", "The formation energy is relative to double hcp La, N₂ molecules and trigonal Te.", "Its gap is called direct or indirect in the zone of the magnetic cell, which is twice as large as the crystal's primitive cell and folds its bands.", "r²SCAN+rVV10 can choose the wrong magnetic order, or give one to a crystal that really has none."], "caution": "Some of these results are doubtful; see the notes after them.", "values": {"formation_energy_eV_per_atom": -1.731, "energy_above_hull_meV_per_atom": 24, "cohesive_energy_eV_per_atom": 5.67, "band_gap_eV": 0.25, "gap_is_direct": false, "least_direct_gap_eV": 0.53, "density_g_per_cm3": 6.14, "volume_Å3_per_atom": 28.35, "magnetic_order": "antiferromagnetic", "kind_of_order_is_decided_in_this_method": true, "net_moment_μB_per_formula_unit": 0.0, "formation_energy_with_spin_orbit_eV_per_atom": -1.729, "band_gap_with_spin_orbit_eV": 0.25, "dimensions_of_bonding": 3, "is_polar": false, "nearest_neighbours_Å": {"La–N": 2.33, "La–Te": 3.35}, "neighbours": {"La": "2 N at 2.33 Å (79° apart), 4 Te (1 at 3.35, 2 at 3.60 and 1 at 3.68 Å) and 6 La at 3.59 to 4.05 Å", "N": "4 La at 2.33 Å", "Te": "8 La (2 at 3.35, 4 at 3.60 and 2 at 3.68 Å)"}, "lowest_mixture_of_other_formulas": [{"formula": "La6N5", "space_group": "C2/m", "share_of_atoms": 0.393, "formation_energy_eV_per_atom": -1.466, "structure_is_from": "Alexandria"}, {"formula": "La4N2Te3", "space_group": "Pnma", "share_of_atoms": 0.321, "formation_energy_eV_per_atom": -1.927, "structure_is_from": "the Materials Project"}, {"formula": "LaTe", "space_group": "Fm-3m", "share_of_atoms": 0.286, "formation_energy_eV_per_atom": -1.842, "structure_is_from": "the Materials Project"}], "energy_above_that_mixture_meV_per_atom": -10}, "structure": {"cell": {"a": 5.759, "b": 13.23, "c": 5.953}, "sites": [["La", "8l", 0.2154, 0.9022, 0], ["N", "4a", 0, 0, 0.25], ["Te", "4e", 0.25, 0.25, 0]], "relaxed_in": "r²SCAN+rVV10", "before_relaxation": {"source": "a calculated one from the Alexandria database", "space_group": "Cccm", "cell": {"a": 5.792, "b": 13.356, "c": 5.97}, "sites": [["La", "8l", 0.2121, 0.902, 0], ["N", "4a", 0, 0, 0.25], ["Te", "4e", 0.25, 0.25, 0]]}}, "notes_on_the_results": {"notes": ["Through its 2 N and 4 Te, La shares faces with 3 La, edges with 7 La, and corners with 10 La (La–N/Te–La 110 to 180°).", "The crystal lies 24 meV per atom above another structure of this formula, one built by analogy with a form of La₂BiN, in space group P4/nmm. That structure has a formation energy of −1.756 eV per atom and 26.2 Å³ per atom, and is listed with 8 atoms in its primitive cell. On its own mesh of k-points, that structure's gap is zero in r²SCAN+rVV10.", "The relaxed crystal is itself among the listed phases, one from Alexandria.", "In r²SCAN+rVV10, a gap as narrow as this crystal's is often half the real one, or less."]}, "run_times": {"relaxation_and_ground_state": ["The learned potential PET-MAD, first guess at the structure, which DFT may not use (8 atoms): 9 s on 4 vCPUs (Intel Xeon).", "r²SCAN+rVV10 single point, 6 runs (8 atoms): from 12 s (48 k-points, spin-polarised) to 44 s (144 k-points, spin-polarised, light settings) on 4 vCPUs (AMD EPYC), summing to 2.5 min.", "r²SCAN+rVV10 single point, 7 runs: from 10 s (8 atoms, 420 k-points) to 22 s (16 atoms, 210 k-points, spin-polarised) on 16 vCPUs (AMD EPYC), summing to 1.7 min.", "r²SCAN+rVV10 relaxation, 2 runs (8 atoms, 200 k-points): 13 s (6 steps) and 17 s (spin-polarised, 5 steps) on 16 vCPUs (AMD EPYC).", "r²SCAN+rVV10 single point with band energies, 4 runs (16 atoms, spin-polarised): from 11 s (36 k-points, bands at 11 k-points) to 72 s (210 k-points, bands at 88 k-points) on 16 vCPUs (AMD EPYC), summing to 2.2 min.", "r²SCAN+rVV10+SOC single point with band energies (16 atoms, 36 k-points, bands at 11 k-points): 44 s on 16 vCPUs (AMD EPYC).", "Together these used 94 vCPU-minutes."]}}